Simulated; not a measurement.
{"formula": "Fe4OF7", "space_group": "Cm", "property": "band gap", "method": {"name": "HSE06, without phonons or spin–orbit coupling", "program": "dft", "known_error": "In our tests on 44 magnetic insulators of 3d metals, HSE06 missed the measured gap, mostly an edge of absorption, by 0.7 eV on average, and was usually too wide."}, "notes": ["The least direct gap is taken within one spin.", "Coordinates of k are in the reciprocal axes of the conventional cell.", "The remaining notes are on the crystal's structure and ground state.", "r²SCAN+U can choose the wrong magnetic order, or give one to a crystal that really has none.", "With a U, an order of the d orbitals can distort a crystal far more than it really does."], "values": {"band_gap_eV": 1.86, "gap_type": "between opposite spins", "valence_top_at": "zone-boundary point k = (0.5, 0.5, 0)", "conduction_bottom_at": "zone-boundary point k = (0.5, 0.5, −0.5)", "least_direct_gap_eV": 3.05, "least_direct_gap_at": "zone-boundary point k = (0, 0, 0.5)", "sizes_of_the_largest_moments_within_atomic_spheres_μB": {"Fe": 3.85, "O": 0.17}}, "structure": {"cell": {"a": 9.192, "b": 6.709, "c": 6.48, "beta": 134.15}, "sites": [["Fe", "2a", 0, 0, 0], ["Fe", "2a", 0.0039, 0, 0.529], ["Fe", "2a", 0.4638, 0, 0.2168], ["Fe", "2a", 0.4997, 0, 0.7562], ["O", "2a", 0.1749, 0, 0.9153], ["F", "2a", 0.1897, 0, 0.4617], ["F", "2a", 0.7747, 0, 0.5107], ["F", "2a", 0.8034, 0, 0.0786], ["F", "4b", 0.4855, 0.2025, 0.4922], ["F", "4b", 0.4864, 0.2044, 0.9885]], "relaxed_in": "r²SCAN+U (U = 2.5 eV on Fe)", "starting_structure": "a calculated one from the Alexandria database"}, "ground_state": {"method": "r²SCAN+U", "program": "dft", "energy_above_hull_meV_per_atom": 33, "band_gap_eV": 1.26, "magnetic_order": "ferrimagnetic"}, "notes_on_the_results": {"notes": ["The valence top is in the minority spin, and the conduction bottom in the other.", "The remaining notes are on the crystal's structure and ground state.", "The crystal's relaxation began in space group Imm2 with 12 atoms in the primitive cell, and didn't keep that symmetry."]}, "run_times": {"this_property": ["HSE06 single point with band energies (12 atoms, 60 k-points, bands at 5 k-points, spin-polarised): 95 s on 16 vCPUs (Intel Xeon)."]}}